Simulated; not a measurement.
{"formula": "C17H19IrOS", "space_group": "P-1", "property": "Mössbauer parameters", "of": {"nucleus": "193Ir"}, "method": {"name": "r²SCAN+rVV10", "program": "dft", "known_error": "These runs use's own PAW data, which differ from the ground state's."}, "notes": ["Spin–orbit coupling is left out, which can move the gradients at and beside Ir. In our tests it moved some heavy elements' by next to nothing, and Bi's in Bi₂Se₃ by over half.", "Where the asymmetry is near 1, the signs and Vzz's axis say little.", "The remaining notes are on the crystal's structure and ground state.", "In a crystal of molecules, the gap in r²SCAN+rVV10 was typically 35 to 45% narrower than by G₀W₀ in our tests."], "structure": {"cell": {"a": 8.724, "b": 9.242, "c": 10.257, "alpha": 67.29, "beta": 77.24, "gamma": 73.31}, "sites": [["Ir", "2i", 0.11, 0.3155, 0.1156], ["H", "2i", 0.0781, 0.6219, 0.5433], ["H", "2i", 0.0967, 0.0016, 0.0364], ["H", "2i", 0.1068, 0.8166, 0.4418], ["H", "2i", 0.1514, 0.8317, 0.1872], ["H", "2i", 0.15, 1.045, 0.6954], ["H", "2i", 0.1832, 0.8706, 0.8472], ["H", "2i", 0.2242, 0.6938, 0.5818], ["H", "2i", 0.1938, 0.3841, 0.4066], ["H", "2i", 0.2602, 0.8585, 0.6763], ["H", "2i", 0.3003, 0.9289, 0.0672], ["H", "2i", 0.2874, 0.189, 0.5094], ["H", "2i", 0.3327, 0.3754, 0.5933], ["H", "2i", 0.3392, 0.5859, 0.1715], ["H", "2i", 0.3866, 0.2896, 0.3422], ["H", "2i", 0.3948, 0.5956, 0.3952], ["H", "2i", 0.4582, 0.3816, 0.0381], ["H", "2i", 0.4833, 0.0155, 0.1195], ["H", "2i", 0.4934, 0.9382, 0.3039], ["H", "2i", 0.4867, 0.8625, 0.796], ["C", "2i", 0.0043, 0.8823, 0.7276], ["C", "2i", 0.0194, 0.204, 0.3517], ["C", "2i", 0.0814, 0.3662, 0.7942], ["C", "2i", 0.1042, 0.7274, 0.5496], ["C", "2i", 0.1511, 0.0566, 0.2025], ["C", "2i", 0.1768, 0.949, 0.119], ["C", "2i", 0.1583, 0.915, 0.7369], ["C", "2i", 0.1914, 0.1991, 0.331], ["C", "2i", 0.2456, 0.3617, 0.8092], ["C", "2i", 0.2722, 0.1013, 0.2461], ["C", "2i", 0.2693, 0.2695, 0.4003], ["C", "2i", 0.2772, 0.3575, 0.9398], ["C", "2i", 0.3634, 0.3755, 0.6901], ["C", "2i", 0.4294, 0.3786, 0.9417], ["C", "2i", 0.4498, 0.0466, 0.2159], ["C", "2i", 0.4554, 0.6023, 0.1775], ["C", "2i", 0.4867, 0.6068, 0.3036], ["O", "2i", 0.0367, 0.3582, 0.6935], ["S", "2i", 0.0642, 0.6021, 0.0556]], "relaxed_in": "r²SCAN+rVV10", "starting_structure": "a measured one from the Crystallography Open Database"}, "values": {"sites": {"Ir": {"isomer_shift_mm_per_s": -0.61, "quadrupole_splitting_mm_per_s": -4.22, "Vzz_1e21_V_per_m2": -24.2, "asymmetry": 0.91, "Vzz_axis": "at 31° to its shortest bond (to C)"}}}, "ground_state": {"method": "r²SCAN+rVV10", "program": "dft", "energy_above_hull_meV_per_atom": 151, "magnetic_order": "none"}, "notes_on_the_results": {"notes": ["The parameters are for atoms at rest. Velocities are for the γ ray of 73 keV. The splitting has the sign of eQVzz, for the ground level's tabulated quadrupole moment Q of +751 mb (Stone, IAEA, INDC(NDS)-0833, 2021).", "By Löwdin's projections in the DFT code, Ir's d orbitals hold 7.73 electrons, and dxy + dx²−y² − (dxz + dyz)/2 − dz² is −0.23, with z along the axis of Vzz. These counts move charge from anions to cations, so they compare only between sites with like neighbours, and to about 0.03 electron. A positive imbalance makes Vzz more positive, but uneven p orbitals, which aren't counted, often outweigh it.", "The isomer shift is against Ir metal, from the density at the nucleus by a straight line that is fitted to the measured shifts of 7 sites. So few sites make the known error itself unsure, and five of them are complex ions, which we calculated in salts of our own choice."]}, "run_times": {"this_property": ["r²SCAN+rVV10 single point with electric field gradients (78 atoms, 64 k-points): 1.7 min on 4 vCPUs (Intel Xeon).", "r²SCAN+rVV10 single point (78 atoms, 64 k-points): 68 s on 16 vCPUs (Intel Xeon).", "Together these used 25 vCPU-minutes."]}}